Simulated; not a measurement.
{"formula": "Ag5F8", "space_group": "C2/m", "property": "magnetic moments under pressure", "method": {"name": "r²SCAN, from cells of slightly less and more volume with the shape and atoms relaxed, at 0 K", "program": "dft", "known_error": "In our tests of r²SCAN on three strongly magnetic metals, the net moment's fall with pressure was within 12% of the measured one in two of them, but three times too small in YFe₂, and in 29 crystals whose d ln m/d ln V was 1 or more, another meta-GGA found no magnetic order in half, and typically differed by a factor of two in the rest."}, "notes": ["The remaining notes are on the crystal's structure and ground state.", "Without a U, r²SCAN can turn an insulating oxide or halide with moments into a metal.", "r²SCAN can give a metal moments that are too large, or that the real one lacks, and can choose the wrong order."], "caution": "The crystal's structure or ground state is in some doubt; see the notes after the results.", "structure": {"cell": {"a": 9.536, "b": 7.139, "c": 7.922, "beta": 132.01}, "sites": [["Ag", "2a", 0, 0, 0], ["Ag", "4h", 0, 0.2364, 0.5], ["Ag", "4i", 0.4184, 0, 0.0947], ["F", "4i", 0.205, 0, 0.6801], ["F", "4i", 0.3366, 0, 0.3155], ["F", "8j", 0.0498, 0.2052, 0.8643]], "relaxed_in": "r²SCAN", "starting_structure": "a calculated one from the Alexandria database"}, "values": {"log_moment_slope_with_log_volume": 2.52, "hydrostatic_bulk_modulus_GPa": 27.7}, "ground_state": {"method": "r²SCAN", "program": "dft", "energy_above_hull_meV_per_atom": 55, "magnetic_order": "ferrimagnetic", "kind_of_order_is_decided_in_this_method": false}, "notes_on_the_results": {"notes": ["With 2% less and more volume (steps of 0.02 in ln V), and the shape and atoms relaxed, in the same magnetic order, the pressure changes by +0.58 and −0.52 GPa, which is a bulk modulus of 27.7 GPa. Each 1% of volume changes a by 0.54%, b by 0.01% and c by 0.63%, and the angles too.", "The integral of the spin density's size, which is 0.15 μB per atom, changes by −5.65% when squeezed and by +4.42% when stretched, so d ln m/d ln V is 2.52. The net moment doesn't change.", "The remaining notes are on the crystal's structure and ground state.", "The crystal's relaxation moved far from the starting structure.", "Started from a learned potential's guess instead, DFT relaxes the crystal into another form, with space group C2/m and 14.94 Å³ per atom, which is 21 meV per atom lower, and which the energy above the hull doesn't count.", "The magnetic order is undecided, since the lowest states are too close to rank with confidence."]}, "run_times": {"this_property": ["r²SCAN relaxation in a fixed cell, 9 runs (13 atoms, 441 k-points, spin-polarised): from 46 s (3 steps) to 94 s (7 steps) on 16 vCPUs (AMD EPYC), summing to 10 min."]}}